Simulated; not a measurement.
{"formula": "CdSe2", "space_group": "Pa-3", "property": "dielectric response", "method": {"name": "r²SCAN perturbation theory for the field, and r²SCAN+rVV10 finite displacements for the vibrations, at 0 K", "program": "dft", "known_error": "In our tests against measurements, in r²SCAN, electronic permittivities of main-group and closed-shell compounds were typically 4% too high (65 crystals), and static ones under 20 were 4% off (85, mostly measured at room temperature)."}, "notes": ["In our tests on crystals that have gaps under 1.5 eV and no Pb or Bi, the electronic permittivity was up to 40% off.", "The indices and the reflectance, at normal incidence, hold well below the gap and above the vibrations, and the polarisability is by Clausius and Mossotti's relation.", "Tensors have x along a and y in the plane of a and b, and a Born tensor is that of the atom at its site's listed position, with a row for each direction of the field.", "The listed frequencies are harmonic, at Γ and transverse, with each degenerate set given once. Stability away from Γ wasn't calculated."], "caution": "Some of these results are doubtful; see the notes after them.", "structure": {"cell": {"a": 6.639}, "sites": [["Cd", "4a", 0, 0, 0], ["Se", "8c", 0.397, 0.397, 0.397]], "relaxed_in": "r²SCAN+rVV10", "starting_structure": "a calculated one from the Materials Project"}, "values": {"static_permittivity": 15.5, "electronic_permittivity": 8.88, "ionic_permittivity": 6.6, "refractive_index": 2.98, "principal_refractive_indices": [2.98, 2.98, 2.98], "birefringence": 0.0, "reflectance_below_the_gap": 0.248, "electronic_polarisability_Å3_per_formula_unit": 12.6, "static_permittivity_tensor": [[15.5, 0, 0], [0, 15.5, 0], [0, 0, 15.5]], "electronic_permittivity_tensor": [[8.88, 0, 0], [0, 8.88, 0], [0, 0, 8.88]], "born_charges_e": [{"site": "Cd", "mean": 2.92, "tensor": [[2.92, 0.09, -0.2], [-0.2, 2.92, 0.09], [0.09, -0.2, 2.92]]}, {"site": "Se", "mean": -1.46, "tensor": [[-1.46, 0.29, 0.32], [0.32, -1.46, 0.29], [0.29, 0.32, -1.46]]}], "infrared_active_frequencies_cm-1": [41, 69, 117, 134, 156], "permittivity_that_each_adds": [0.08, 1.17, 3.33, 1.5, 0.52], "other_optical_frequencies_cm-1": [44, 64, 112, 128, 145, 146, 147, 272, 272], "highest_polar_longitudinal_frequency_cm-1": 169}, "ground_state": {"method": "r²SCAN+rVV10", "program": "dft", "energy_above_hull_meV_per_atom": 18, "magnetic_order": "none"}, "notes_on_the_results": {"notes": ["The least direct gap is only 1.22 eV in r²SCAN+rVV10, whose gaps are usually too narrow, so the electronic permittivity and the figures that grow with it may be too large. In our tests r²SCAN's ε∞ was 7% above measurement in GaAs, but 29% in Cu₂O, whose band edge has d states.", "Of the 6.60 that the ions add to the mean permittivity, 3.33 comes from the vibration at 117 cm⁻¹ (kinetic energy 73% Cd and 27% Se), 1.50 from that at 134 cm⁻¹ (63% Se and 37% Cd) and 1.17 from that at 69 cm⁻¹ (50% Cd and 50% Se). The polar vibrations' mean frequency, weighted by what each adds and taken over inverse squares, is 105 cm⁻¹. That leaves out those under 69 cm⁻¹, which together add only 0.08.", "The lowest optical vibration's kinetic energy is 76% Cd and 24% Se, and the highest one's 100% Se.", "The structure's symmetry forbids piezoelectricity.", "The remaining notes are on the crystal's structure and ground state.", "At its size, the gap in r²SCAN+rVV10 is typically 20 to 40% too narrow, by our tests, and can be under half the real one."]}, "run_times": {"this_property": ["r²SCAN+rVV10 finite-difference Γ-point phonons with their ground state (12 atoms, 5×5×5 k-mesh): 3.4 min on 4 vCPUs (Intel Xeon 6975P-C).", "r²SCAN DFPT permittivity and Born charges with their ground state (12 atoms, 5×5×5 k-mesh, further k-points of its own for the field's response): 85 s on 4 vCPUs (Intel Xeon 6975P-C).", "Together these used 19 vCPU-minutes."]}}